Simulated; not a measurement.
{"subject": "a clean grain boundary", "material": "Ag (fcc)", "boundary": "Σ75 (7-51)[11-2] symmetric tilt boundary", "method": "Plane-wave PAW DFT in our DFT code, at 0 K, without vibrations or spin–orbit coupling. The cell is a periodic bicrystal of 58 atoms, with two equivalent boundaries about 14 Å apart. r²SCAN relaxed its atoms (to 0.01 eV/Å, from a shaken start in place of the program's test for saddles) and its third vector, with the other two held at r²SCAN's bulk lattice. The boundary's energy is the bicrystal's excess over the perfect crystal, on the same k-points in the plane. The work of separation is the energy to part one boundary into two faces in the same repeat, so it has no plastic work and no larger reconstruction. The faces are as the cut leaves them, and may keep part of the boundary. r²SCAN relaxed the faces on a coarser mesh, and their energy is on the bicrystal's. The values in PBEsol and RPBE are single points on r²SCAN's structures, scaled evenly to each method's own bulk volume. The bicrystal's mesh has 90 k-points, a Gaussian smearing of 0.15 eV is extrapolated to none, and the smooth cutoff's middle is 450 eV in r²SCAN, 450 eV in PBEsol and 450 eV in RPBE. The search for lower electronic states was on for these energies.", "search": "Potentials only proposed the structures. 12,326 trials, many with annealing, varied the grains' slide and the boundary's number of atoms, in repeats of up to 2 coincidence cells. Most ran on the learned potential NEP89, and the learned potential PET-MAD ranked the best. The first two searches, which were independent, ended on the same energy. r²SCAN relaxed 2 candidates, and this is the lowest that ended soundly, or the simplest within 0.003 J/m² plus 0.7% of it. The cut is the weakest that the potential found among 38 flat and wavy ones.", "lab_check": "This sort missed its lab check, of clean boundaries in metals. The median of three of our higher-energy boundaries stood for a polycrystal. The energies were measured hot, and ours are at 0 K. Works of separation are unchecked.", "our_tests": "These are of samples from all our crystals. Of 62 boundaries searched again, about three times as long and from other seeds, 4 fell by 3 to 5% in energy and no other by over 1%. In 30, grains 1.7 times as thick changed the energy by 1.3% on average (at most 6.5%), and the excess volume by 0.03 Å (10% of its mean). Relaxing 13 again, with no symmetry and the program's own tolerances and test for saddles, left 12 within 0.5%, while one grain of the other transformed. On six, VASP's r²SCAN was within 3% of our DFT code's in the work of separation, and in the energy within 4%, or 0.003 J/m² for a twin of 0.02.", "doubts": ["Some of these results are doubtful; see the notes after them."], "geometry": {"relation": "The upper grain is the lower one turned by 180° about the boundary's normal.", "disorientation_deg": 23.1, "lower_grain's_directions": {"x": "[11-2]", "y": "[354]"}, "r²SCAN_lattice_constants_A": [4.105, 4.105, 4.105], "in_series": ["symmetric tilt about [11-2], at 23.1° (the tilt angle, which is 0° on (1-10))"]}, "boundary_energy_J_m2": {"r²SCAN": 0.413, "PBEsol": 0.488, "RPBE": 0.328}, "work_of_separation_J_m2": {"r²SCAN": 1.78, "PBEsol": 1.95, "RPBE": 1.04}, "agreement": "The methods agree on the sign of the boundary's energy, and span 39% of r²SCAN's value. The methods agree on the sign of the work of separation, and span 51% of r²SCAN's value.", "r²SCAN_plain_faces": {"about": "r²SCAN relaxed the perfect crystal's slab, 14 Å thick or more and in its smallest repeat, at the flat cut on this plane that the potential found weakest. Where the grains' planes differ, it's the mean of their two slabs. The work to those faces is the work of that cleaving less the boundary's energy.", "work_of_cleaving_the_perfect_crystal_J_m2": 2.22, "work_of_separation_to_those_faces_J_m2": 1.8}, "r²SCAN_form": {"about": "A bond joins atoms within 3.5 Å. An atom is disturbed if its nearest shells, of twelve or more atoms, lie, as a root mean square, over a tenth of the shortest bond from their places in either grain. A hole's radius is the distance from its middle to the nearest nucleus. Counts are for one boundary.", "excess_volume_A3_per_A2": 0.27, "repeat_in_coincidence_cells": 1, "repeat's_area_A2": 36.5, "the_boundary's_plane_is": "no mirror or glide plane", "disturbed_atoms_per_nm2": 38.4, "net_bonds_missing_per_nm2": 0.0, "bonds_cut_in_separation_per_nm2": 49.3, "shortest_distances_A": {"bicrystal": {"Ag–Ag": 2.72}, "bulk": {"Ag–Ag": 2.9}}, "roomiest_hole's_radius_A": {"bicrystal": 2.04, "bulk": 2.05}}, "r²SCAN_sites": {"about": "The 12 most disturbed of the boundary's unlike sites, and then the bulk's.", "columns": ["element", "height_over_the_boundary_A", "in_each_repeat", "bonds", "shortest_bond_A", "mean_bond_A", "voronoi_volume_A3", "bader_charge_e"], "rows": [["Ag", 0.17, 1, 12, 2.72, 2.92, 17.2, -0.01], ["Ag", 0.19, 1, 12, 2.79, 3.0, 19.0, 0.01], ["Ag", -1.19, 1, 12, 2.72, 2.92, 17.1, -0.02], ["Ag", 1.52, 1, 11, 2.72, 2.87, 17.1, -0.02], ["Ag", -1.42, 1, 13, 2.79, 3.04, 18.9, 0.02], ["Ag", 0.18, 1, 12, 2.86, 2.93, 17.8, 0.0], ["Ag", 1.81, 1, 13, 2.8, 3.04, 18.8, 0.02], ["Ag", -2.55, 1, 11, 2.72, 2.86, 17.1, -0.02], ["Ag", 2.88, 1, 11, 2.72, 2.86, 17.1, -0.02], ["Ag", -1.29, 1, 12, 2.86, 2.93, 17.7, 0.0], ["Ag", 1.65, 1, 12, 2.87, 2.93, 17.7, 0.0], ["Ag", -3.02, 1, 13, 2.81, 3.02, 18.6, 0.02], ["Ag", "bulk", null, 12, 2.9, 2.9, 17.3, 0.0]]}, "r²SCAN_other_forms": [{"repeat_in_coincidence_cells": 1, "boundary_energy_J_m2": 0.431, "excess_volume_A3_per_A2": 0.32}], "r²SCAN_structure": {"about": "The relaxed bicrystal, in Cartesian Å. One boundary lies at z = 14.02, and the other at about 0.", "cell": [[5.028, 0.0, 0.0], [-2.514, 7.257, 0.0], [0.0, 0.0, 28.032]], "atoms": ["Ag 1.43 6.99 0.17", "Ag 0.80 2.19 0.18", "Ag 2.74 4.53 0.19", "Ag -1.05 6.96 1.52", "Ag 3.32 2.13 1.65", "Ag 0.19 4.47 1.81", "Ag 1.54 6.84 2.88", "Ag 0.81 1.98 3.11", "Ag 2.62 4.29 3.40", "Ag -0.90 6.61 4.24", "Ag 3.32 1.75 4.55", "Ag 0.05 4.04 4.94", "Ag 1.67 6.33 5.61", "Ag 0.80 1.46 5.97", "Ag 2.53 3.75 6.44", "Ag -0.81 6.03 6.99", "Ag 3.33 1.16 7.36", "Ag -0.02 3.44 7.94", "Ag 1.71 5.73 8.39", "Ag 0.85 0.87 8.74", "Ag 2.45 3.15 9.45", "Ag -0.81 5.45 9.82", "Ag 3.43 0.59 10.11", "Ag -0.13 2.92 10.99", "Ag 1.71 5.24 11.26", "Ag 0.99 0.38 11.46", "Ag 2.31 2.77 12.60", "Ag -0.81 5.10 12.72", "Ag 3.57 0.28 12.82", "Ag 1.08 0.27 14.18", "Ag 1.71 5.06 14.19", "Ag -0.23 2.73 14.21", "Ag 3.56 0.30 15.54", "Ag -0.81 5.13 15.66", "Ag 2.33 2.79 15.82", "Ag 0.97 0.42 16.90", "Ag 1.71 5.28 17.12", "Ag -0.11 2.96 17.42", "Ag 3.41 0.65 18.26", "Ag -0.80 5.51 18.56", "Ag 2.46 3.22 18.95", "Ag 0.84 0.93 19.62", "Ag 1.71 5.79 19.98", "Ag -0.01 3.51 20.46", "Ag 3.33 1.23 21.01", "Ag -0.82 6.09 21.38", "Ag 2.54 3.81 21.95", "Ag 0.80 1.53 22.41", "Ag 1.66 6.39 22.76", "Ag 0.06 4.10 23.46", "Ag 3.32 1.80 23.83", "Ag -0.91 6.67 24.12", "Ag 2.64 4.34 25.01", "Ag 0.81 2.02 25.28", "Ag 1.52 6.87 25.48", "Ag 0.20 4.49 26.61", "Ag 3.32 2.15 26.74", "Ag -1.06 6.97 26.84"]}, "notes_on_the_results": {"doubts": ["Few or none of the search's random starts led straight to this form, so a lower one may well exist."]}, "run_times": ["search for the boundary's low forms, on the learned potential NEP89 (in LAMMPS) and the learned potential PET-MAD, 4 runs: 785 to 1,053 s each on 16 vCPUs (AMD EPYC, Intel Xeon).", "r²SCAN relaxation of the bulk, in our DFT code (1 atoms): 17 s on 16 vCPUs (AMD EPYC).", "r²SCAN relaxation of one form of the boundary, with single points of it and of the perfect crystal, in our DFT code, 2 runs (56 to 58 atoms): 189 to 353 s each on 16 vCPUs (AMD EPYC, Intel Xeon).", "r²SCAN single points of the bicrystal and the perfect crystal, in our DFT code, 2 runs (56 to 58 atoms): 394 to 1,317 s each on 16 vCPUs (Intel Xeon).", "search for the weakest cut, on the learned potential PET-MAD (58 atoms): 67 s on 16 vCPUs (AMD EPYC).", "r²SCAN relaxation and single point of the cleaved cell, in our DFT code, 2 runs (30 to 58 atoms): 138 to 989 s each on 16 vCPUs (AMD EPYC).", "PBEsol relaxation of the bulk, in our DFT code (1 atoms): 20 s on 16 vCPUs (AMD EPYC).", "PBEsol single points of the bicrystal and the perfect crystal, in our DFT code (58 atoms): 767 s on 16 vCPUs (Intel Xeon).", "PBEsol single point of the cleaved cell, in our DFT code (58 atoms): 391 s on 16 vCPUs (AMD EPYC).", "RPBE relaxation of the bulk, in our DFT code (1 atoms): 13 s on 16 vCPUs (AMD EPYC).", "RPBE single points of the bicrystal and the perfect crystal, in our DFT code (58 atoms): 358 s on 16 vCPUs (Intel Xeon).", "RPBE single point of the cleaved cell, in our DFT code (58 atoms): 332 s on 16 vCPUs (AMD EPYC).", "search for the perfect crystal's weakest flat cut, on the learned potential PET-MAD (30 atoms): 24 s on 8 vCPUs (AMD EPYC)."]}